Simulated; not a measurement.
{"formula": "Sr3NbV2O9", "space_group": "P2", "property": "relaxed structure and formation energy", "method": {"name": "r²SCAN+U (U = 1 eV on V)", "program": "dft", "known_error": "On oxides and halides with a U in our tests, it missed measured formation enthalpies by 0.03 eV per atom and volumes by 1% on average. Its competing phases and elements may have used any of our builds. Put on one zero, their energies agreed within 0.13 meV per atom in nine of ten, but about one magnetic run in fifty ended in another state."}, "notes": ["A learned potential took the relaxation's first steps, and DFT finished it. No distortion of lower symmetry was looked for, except any that an order of spins or orbitals brings, so the crystal may be unstable against one.", "The hull is built from a list of measured and predicted phases of these elements, in the same method. Most of those were relaxed by a learned potential and then loosely by DFT, which in a few left the potential's cell as it was.", "The energies of the metals with a U, and of O₂, F₂ and Cl₂, each have a shift that is fitted to measured formation enthalpies.", "A label such as Sr1 counts that element's sites, in the structure's order.", "The formation energy is relative to fcc Sr (ferromagnetic in r²SCAN, unlike the real metal; the moments lower that metal by about 8 meV per Sr atom), bcc Nb, V's fitted energy and O₂'s fitted energy.", "Our list of phases has no other structure of this formula, so none was compared.", "Its gap is called direct or indirect in the zone of the magnetic cell, which is twice as large as the crystal's primitive cell and folds its bands.", "In our tests on oxides, the gap in r²SCAN with a U missed measured ones by 0.5 eV on average, and was about as often too wide as too narrow.", "r²SCAN+U can choose the wrong magnetic order, or give one to a crystal that really has none.", "With a U, an order of the d orbitals can distort a crystal far more than it really does."], "caution": "Some of these results are doubtful; see the notes after them.", "structure": {"cell": {"a": 6.806, "b": 5.552, "c": 9.617, "beta": 90.1}, "sites": [["Sr", "1a", 0, 0, 0], ["Sr", "1b", 0, 0.4843, 0.5], ["Sr", "2e", 0.3281, 0.4897, 0.1663], ["Sr", "2e", 0.3305, 0.9942, 0.6654], ["Nb", "1c", 0.5, 0.9928, 0], ["Nb", "1d", 0.5, 0.4908, 0.5], ["V", "2e", 0.1538, 0.497, 0.8311], ["V", "2e", 0.156, 0.9899, 0.3343], ["O", "1a", 0, 0.4844, 0], ["O", "1b", 0, 0.9839, 0.5], ["O", "2e", 0.0045, 0.2366, 0.752], ["O", "2e", 0.0079, 0.73, 0.7531], ["O", "2e", 0.3297, 0.9933, 0.1663], ["O", "2e", 0.331, 0.2432, 0.417], ["O", "2e", 0.3314, 0.4924, 0.667], ["O", "2e", 0.3315, 0.7457, 0.9164], ["O", "2e", 0.3327, 0.7433, 0.4136], ["O", "2e", 0.3348, 0.2522, 0.9146]], "relaxed_in": "r²SCAN+U (U = 1 eV on V)", "before_relaxation": {"source": "a calculated one from the Alexandria database", "space_group": "P-3m1", "cell": {"a": 5.646, "c": 6.869}, "sites": [["Sr", "1a", 0, 0, 0], ["Sr", "2d", "1/3", "2/3", 0.325], ["Nb", "1b", 0, 0, 0.5], ["V", "2d", "1/3", "2/3", 0.843], ["O", "3e", 0.5, 0, 0], ["O", "6i", 0.1673, 0.8327, 0.6693]]}}, "values": {"formation_energy_eV_per_atom": -3.104, "energy_above_hull_meV_per_atom": 0, "band_gap_eV": 0.88, "gap_is_direct": true, "least_direct_gap_eV": 0.88, "density_g_per_cm3": 5.5, "volume_Å3_per_atom": 12.11, "magnetic_order": "antiferromagnetic", "kind_of_order_is_decided_in_this_method": true, "net_moment_μB_per_formula_unit": 0.0, "dimensions_of_bonding": 3, "is_polar": true, "nearest_neighbours_Å": {"V–O": 1.79, "Nb–O": 1.96, "Sr–O": 2.69}, "neighbours": {"Sr1, Sr2, Sr3 and Sr4": "12 O at 2.69 to 2.86 Å [SrO₁₂ cuboctahedron]", "Nb1 and Nb2": "6 O at 1.96 to 2.00 Å [NbO₆ octahedron]", "V1": "6 O at 1.79 to 2.01 Å [VO₆ octahedron, uneven bonds, angles 86 to 95°]", "V2": "6 O at 1.92 to 2.01 Å [VO₆ octahedron]", "O1, O2, O3 and O4": "2 V at 1.79 to 2.01 Å (176 to 180° apart) and 4 Sr at 2.69 to 2.86 Å", "O5, O6, O7, O8, O9 and O10": "1 Nb at 1.96 to 2.00 Å, 1 V at 1.97 to 2.01 Å (Nb–O–V 176 to 179°) and 4 Sr at 2.74 to 2.83 Å"}, "shortest_distances_of_other_pairs_Å": {"Sr–V": 3.28, "Sr–Nb": 3.39, "V–V": 3.8, "Sr–Sr": 3.86, "Nb–V": 3.96}, "lowest_mixture_of_other_formulas": [{"formula": "Sr2NbVO6", "space_group": "P2_1/c", "share_of_atoms": 0.667, "formation_energy_eV_per_atom": -3.176, "structure_is_from": "Alexandria"}, {"formula": "SrVO3", "space_group": "Cmmm", "share_of_atoms": 0.333, "formation_energy_eV_per_atom": -2.951, "structure_is_by_analogy": true}], "energy_above_that_mixture_meV_per_atom": -3}, "notes_on_the_results": {"notes": ["The crystal's relaxation began in space group P-3m1 with 15 atoms in the primitive cell, and didn't keep that symmetry.", "Through their 12 O, Sr1 and Sr2 each share faces with 6 Sr, 2 Nb and 6 V, and corners with 12 Sr. Through their 12 O, Sr3 and Sr4 each share faces with 6 Sr, 3 Nb and 5 V, and corners with 12 Sr. Through its 6 O, each Nb shares faces with 8 Sr, and corners with 6 V. Through its 6 O, each V shares faces with 8 Sr, and corners with 3 Nb and 3 V (V–O–V 176 to 180°).", "Against the structure on which the magnetic orders were first compared, the lowest one's relaxation shifts atoms by up to 0.06 Å.", "Occupations of the d shells' natural orbitals, out of 1 for each spin, with U = 1 eV on V: V1, majority 0.96, 0.33, 0.31 × 2, 0.28 and minority 0.29, 0.27, 0.19, 0.18, 0.13; V2, majority 0.89, 0.86, 0.29, 0.23 × 2 and minority 0.25, 0.22, 0.15, 0.11, 0.10.", "The electrons with a U may settle in several states, and this is the lowest that a search found in this cell. The orbitals with a U have less symmetry than the starting structure, and the atoms were free to follow."]}, "run_times": {"relaxation_and_ground_state": ["The learned potential PET-OMat, first guess at the structure, which DFT may not use (15 atoms): 9 s on 4 vCPUs (AMD EPYC).", "r²SCAN+U single point, 7 runs (15 atoms): from 17 s to 51 s (both of those: 4×4×4 k-mesh, spin-polarised) on 4 vCPUs (AMD EPYC), summing to 3.6 min.", "r²SCAN+U single point, 19 runs (spin-polarised): from 14 s (15 atoms, 144 k-points, light settings) to 3.5 min (60 atoms, 72 k-points) on 16 vCPUs (AMD EPYC), summing to 19 min.", "r²SCAN+U search for the lowest filling of the orbitals, 2 runs (15 atoms, 18 k-points, spin-polarised, light settings): 66 s to 4.1 min each on 4 vCPUs (AMD EPYC).", "r²SCAN+U search for the lowest filling of the orbitals (60 atoms, 9 k-points, spin-polarised, light settings): 37 s on 16 vCPUs (AMD EPYC).", "r²SCAN+U relaxation, 9 runs (spin-polarised): from 48 s (15 atoms, 240 k-points, 6 steps) to 4.6 min (60 atoms, 32 k-points, 10 steps) on 16 vCPUs (AMD EPYC), summing to 20 min.", "r²SCAN+U single point with band energies, 2 runs (60 atoms, 72 k-points, spin-polarised): 5.1 min (bands at 58 k-points) and 5.8 min (bands at 69 k-points) on 16 vCPUs (AMD EPYC).", "Together these used 14 vCPU-hours."]}}